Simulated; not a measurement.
{"series": "CH3C(CH2)2NH2* → CH3C(CH)(CH2)NH2* + H*, on the clean faces of conductors", "what_changes": "the face", "about": "These values are gathered from the members' own records, and the series may have further members that aren't given here. A pair of members is compared in the methods that have both. The methods disagree on it if two put it in opposite orders, each by more than any stated margin, and it's otherwise too close to tell if one is within that margin. Signs are counted likewise. A percentage is null where the mean size is within the margin. Agreement between methods doesn't show that they're right.", "quantities": [{"quantity": "the reaction's energy, in eV", "methods_and_checks": ["Plane-wave PAW DFT. rev-vdW-DF2 made the structures and vibrations, from starts that learned potentials proposed, and r²SCAN+rVV10, optB88-vdW and RPBE are single points on those structures. optB88-vdW is close kin to rev-vdW-DF2, so their agreement shows little, and RPBE has no dispersion, so it binds large fragments too weakly. A star marks what is adsorbed. Each fragment is alone in its cell on a clean face, where a film that grows is crowded and rough. Energies are electronic, with no zero-point energy unless they say so. Against 9 binding energies of H, O and small molecules on Ru, Rh and Ir, derived from measurements, the mean absolute error was 0.33 eV (29% of the mean size) in rev-vdW-DF2, 0.49 (43%) in r²SCAN+rVV10, 0.33 (29%) in optB88-vdW and 0.29 (25%) in RPBE. In rev-vdW-DF2, all of them were too strong. RPBE's error is mostly that of NH₃ and two alkanes, which it binds too weakly or not at all. In rev-vdW-DF2, 7 differences between them of over 0.2 eV (0.61 on average) were 25% off, and 100% had the right sign. So rev-vdW-DF2 missed our pass mark (0.2 eV and 25%, with differences under 50% off and 85% right in sign). Trends between faces are barely tested. No measured case had a halogen, a precursor or a large ligand, or was on Mo or a compound."], "members": [{"member": "Pt(111)", "rev-vdW-DF2": 0.64, "r²SCAN+rVV10": 0.56, "optB88-vdW": 0.76, "RPBE": 0.79}, {"member": "β-Mo₂N(001)", "rev-vdW-DF2": 0.02, "r²SCAN+rVV10": 0.06, "optB88-vdW": 0.09, "RPBE": 0.12}], "agreement": {"margin": 0.05, "all methods but RPBE": {"on_each_member's_sign": {"agree": 1, "disagree": 0, "too_close_to_tell": 1}, "on_each_pair's_order": {"agree": 1, "disagree": 0}}, "all methods": {"on_each_member's_sign": {"agree": 1, "disagree": 0, "too_close_to_tell": 1}, "on_each_pair's_order": {"agree": 1, "disagree": 0}}, "r²SCAN+rVV10 against rev-vdW-DF2": {"on_each_member's_sign": {"agree": 1, "disagree": 0, "too_close_to_tell": 1}, "on_each_pair's_order": {"agree": 1, "disagree": 0}, "mean_difference": -0.02, "mean_absolute_difference_as_percent_of_the_mean_size": 18.2, "mean_absolute_difference_in_changes_between_members_as_percent_of_their_mean_size": 19.4}, "optB88-vdW against rev-vdW-DF2": {"on_each_member's_sign": {"agree": 1, "disagree": 0, "too_close_to_tell": 1}, "on_each_pair's_order": {"agree": 1, "disagree": 0}, "mean_difference": 0.095, "mean_absolute_difference_as_percent_of_the_mean_size": 28.8, "mean_absolute_difference_in_changes_between_members_as_percent_of_their_mean_size": 8.1}, "RPBE against rev-vdW-DF2": {"on_each_member's_sign": {"agree": 1, "disagree": 0, "too_close_to_tell": 1}, "on_each_pair's_order": {"agree": 1, "disagree": 0}, "mean_difference": 0.125, "mean_absolute_difference_as_percent_of_the_mean_size": 37.9, "mean_absolute_difference_in_changes_between_members_as_percent_of_their_mean_size": 8.1}}}, {"quantity": "the barrier, as the rise from the reactants to the highest of them, the top and the products, in eV", "methods_and_checks": ["Plane-wave PAW DFT. rev-vdW-DF2 made the structures and vibrations, from starts that learned potentials proposed, and r²SCAN+rVV10, optB88-vdW and RPBE are single points on those structures. optB88-vdW is close kin to rev-vdW-DF2, so their agreement shows little, and RPBE has no dispersion, so it binds large fragments too weakly. A star marks what is adsorbed. Each fragment is alone in its cell on a clean face, where a film that grows is crowded and rough. Energies are electronic, with no zero-point energy unless they say so. Against 15 barriers of small molecules on Ru, Rh, Ir and NiAl, derived from measurements (three are those of functionals that match molecular beams, one of them RPBE), the mean absolute error was 0.41 eV (46% of the mean size) in rev-vdW-DF2, 0.50 (55%) in r²SCAN+rVV10, 0.35 (39%) in optB88-vdW and 0.16 (18%) in RPBE. On average rev-vdW-DF2 put the 7 from the gas 0.56 eV (77%) too low, the 5 splittings on the surface 0.29 eV (31%) too low and the 3 recombinations 0.28 eV (22%) too high. In rev-vdW-DF2, 29 differences between them of over 0.2 eV (0.87 on average) were 58% off, and 86% had the right sign. So rev-vdW-DF2 missed our pass mark (0.2 eV and 25%, with differences under 50% off and 85% right in sign). RPBE met it. Trends between faces are barely tested. No measured case had a halogen, a precursor or a large ligand, or was on Mo or a silicide."], "members": [{"member": "Pt(111)", "rev-vdW-DF2": 1.27, "r²SCAN+rVV10": 1.25, "optB88-vdW": 1.37, "RPBE": 1.41}, {"member": "β-Mo₂N(001)", "rev-vdW-DF2": 0.65, "r²SCAN+rVV10": 0.67, "optB88-vdW": 0.66, "RPBE": 0.69}], "agreement": {"margin": 0.05, "all methods but RPBE": {"on_each_member's_sign": {"agree": 2, "disagree": 0}, "on_each_pair's_order": {"agree": 1, "disagree": 0}}, "all methods": {"on_each_member's_sign": {"agree": 2, "disagree": 0}, "on_each_pair's_order": {"agree": 1, "disagree": 0}}, "r²SCAN+rVV10 against rev-vdW-DF2": {"on_each_member's_sign": {"agree": 2, "disagree": 0}, "on_each_pair's_order": {"agree": 1, "disagree": 0}, "mean_difference": 0.0, "mean_absolute_difference_as_percent_of_the_mean_size": 2.1, "mean_absolute_difference_in_changes_between_members_as_percent_of_their_mean_size": 6.5}, "optB88-vdW against rev-vdW-DF2": {"on_each_member's_sign": {"agree": 2, "disagree": 0}, "on_each_pair's_order": {"agree": 1, "disagree": 0}, "mean_difference": 0.055, "mean_absolute_difference_as_percent_of_the_mean_size": 5.7, "mean_absolute_difference_in_changes_between_members_as_percent_of_their_mean_size": 14.5}, "RPBE against rev-vdW-DF2": {"on_each_member's_sign": {"agree": 2, "disagree": 0}, "on_each_pair's_order": {"agree": 1, "disagree": 0}, "mean_difference": 0.09, "mean_absolute_difference_as_percent_of_the_mean_size": 9.4, "mean_absolute_difference_in_changes_between_members_as_percent_of_their_mean_size": 16.1}}}]}